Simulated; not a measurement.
{"formula": "Co2VGa", "space_group": "Fm-3m", "property": "relaxed structure and ground state", "method": {"name": "vdW-DF-cx", "program": "VASP 6.6.1", "in_general": "The crystal is relaxed with density functional theory in VASP, a plane-wave PAW code, using vdW-DF-cx, a nonlocal van der Waals functional, with spin. DFT starts from a learned potential's guess (PET-MAD or PET-OMat) where that lies near the starting structure, and from the starting structure too where the guess goes far. A few collinear magnetic orders are tried wherever a moment survives, and the relaxation keeps the starting symmetry unless such an order lowers it. All this is at 0 K, for perfectly ordered crystals, without zero-point energy, spin–orbit coupling or a Hubbard U. VASP gives the energies, forces and stresses, and our own optimiser moves the atoms and the cell, with the stress corrected for the finite cutoff.", "caveats": ["This functional's exchange is a GGA's, which makes a magnetic insulator's gap far too narrow, or closes it. In our test rev-vdW-DF2 gave NiCl₂ 1.0 eV, where HSE06 gave 4.2."]}, "notes": ["This functional's exchange is a GGA's, which makes a magnetic insulator's gap far too narrow, or closes it. In our test rev-vdW-DF2 gave NiCl₂ 1.0 eV, where HSE06 gave 4.2."], "values": {"volume_Å3_per_atom": 11.55, "density_g_per_cm3": 8.57, "formation_energy_eV_per_atom": -0.323, "band_gap_eV": 0.0, "magnetic_order": "ferromagnetic", "net_spin_moment_μB_per_formula_unit": 2.0, "largest_atomic_spin_moment_μB": 0.92}, "structure": {"cell": {"a": 5.696}, "sites": [["Co", "8c", 0.25, 0.25, 0.25], ["V", "4a", 0, 0, 0], ["Ga", "4b", 0.5, 0.5, 0.5]], "relaxed_in": "vdW-DF-cx", "starting_structure": "a measured one from the Crystallography Open Database", "before_relaxation": {"space_group": "Fm-3m", "cell": {"a": 5.782}, "sites": [["Co", "8c", 0.25, 0.25, 0.25], ["V", "4a", 0, 0, 0], ["Ga", "4b", 0.5, 0.5, 0.5]]}}, "measured": ["Measured at an unlisted temperature: a = 5.782 Å (Dopovidi Akademii Nauk Ukrains'koi RSR, page 1329, 1962; COD 1524871). The relaxed volume is 4.4% smaller."], "notes_on_the_results": {"notes": ["Relaxed Co₂VGa: space group Fm-3m, 4 atoms in the primitive cell, 11.55 Å³ per atom, 8.57 g/cm³", "Neighbours: Co has 4 V at 2.47 Å, 4 Ga at 2.47 Å and 6 Co at 2.85 Å. V has 8 Co at 2.47 Å and 6 Ga at 2.85 Å. Ga has 8 Co at 2.47 Å and 6 V at 2.85 Å.", "Formation energy: −0.323 eV per atom, from ferromagnetic hcp Co (space group P6_3/mmc), bcc V (space group Im-3m) and α-Ga (space group Cmce).", "Magnetism: ferromagnetic, with a net moment of 2.00 μB per formula unit (μ₀M = 0.504 T). The moments within atomic spheres, whose radii are about 0.4 of each atom's shortest bond and so grow with it, are Co 0.92, V 0.22 μB.", "This is the lowest state found from eight collinear starts. On the structure relaxed from parallel spins, rougher runs with fewer k-points give the states these energies in meV per Co, by the share of Co–Co pairs that are opposed: parallel, 0; 1/6 at 2.85 Å, +43; half at 2.85 Å, +64; 2/3 at 2.85 Å (0.7 μB on Co), +65. With each relaxed and with the full k-points, the best other state of short period lies 61 meV per Co higher. An order that turns over less often, as with two layers up and two down, or unevenly, as with one spin in four, lies closer to parallel spins, at +43 meV per Co in the rougher runs, but isn't counted as the best other state. The list leaves out further states, from +69 up.", "Band gap (vdW-DF-cx): none, so it is a metal. The density of states at the Fermi level, averaged over about 0.1 eV, is 0.43 per eV per atom. Its spin polarisation is 98%, in favour of the majority spin. It is on the verge of being a half-metal, and isn't counted as one: the minority spin has a gap of 0.18 eV, with the Fermi level within 0.05 eV of its upper edge."]}, "run_times": {"this_calculation": ["VASP, vdW-DF-cx single point, 9 runs: from 25 s (4 atoms, 8×8×8 k-mesh, spin-polarised, light settings) to 2.7 min (8 atoms, 490 k-points, spin-polarised) on 16 vCPUs, summing to 12 min.", "VASP, vdW-DF-cx single point (16 atoms, 128 k-points, spin-polarised, light settings): 3.1 min on 32 vCPUs (AMD EPYC).", "The learned potential PET-OMat, finite-difference Hessian to precondition DFT's relaxation, 7 runs: from 8 s (4 atoms) to 12 s (8 atoms) on 4 vCPUs (AMD EPYC), summing to 72 s.", "VASP, vdW-DF-cx relaxation, 7 runs: from 73 s (4 atoms, 432 k-points, 3 steps) to 16 min (8 atoms, 216 k-points, spin-polarised, 9 steps) on 16 vCPUs (AMD EPYC), summing to 47 min.", "VASP, vdW-DF-cx single point with band energies (4 atoms, 13×13×13 k-mesh, bands at 107 k-points, spin-polarised): 1.7 min on 16 vCPUs (AMD EPYC).", "Together these used 18 vCPU-hours."]}}